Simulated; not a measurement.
{"formula": "NaSc(SeO3)2", "space_group": "Pnma", "property": "relaxed structure and ground state", "method": {"name": "r²SCAN0", "program": "dft", "in_general": "The crystal is relaxed with density functional theory in a plane-wave PAW code, using r²SCAN0, a hybrid of r²SCAN with a quarter of exact exchange, with spin. DFT starts from a learned potential's guess (PET-MAD or PET-OMat) where that lies near the starting structure, and from the starting structure too where the guess goes far. A few collinear magnetic orders are tried wherever a moment survives, and the relaxation keeps the starting symmetry unless such an order lowers it. All this is at 0 K, for perfectly ordered crystals, without zero-point energy, spin–orbit coupling, a Hubbard U or long-range dispersion forces. Here r²SCAN relaxes each crystal first and searches its magnetic orders. r²SCAN0 then relaxes it again on a coarser k-mesh, and its energy is corrected to the usual mesh by the change that r²SCAN shows between the two. In HSE06, where we tested it, that leaves an error of about 2 meV per atom in an insulator, and up to 20 in a metal. Where both functionals give a crystal no moments and a gap of over 0.15 eV, and r²SCAN shows that the coarser mesh displaces its structure, that is corrected in the same way."}, "values": {"volume_Å3_per_atom": 14.1, "density_g_per_cm3": 3.79, "formation_energy_eV_per_atom": -1.875, "band_gap_eV": 6.48, "least_direct_gap_eV": 6.56, "magnetic_order": "none"}, "structure": {"cell": {"a": 12.761, "b": 5.455, "c": 8.103}, "sites": [["Na", "4c", 0.1057, 0.25, 0.0131], ["Sc", "4c", 0.4005, 0.25, 0.2], ["Se", "4c", 0.2084, 0.25, 0.4933], ["Se", "4c", 0.43, 0.25, 0.7824], ["O", "4c", 0.3352, 0.25, 0.4374], ["O", "4c", 0.4758, 0.25, 0.9753], ["O", "8d", 0.0034, 0.5143, 0.1983], ["O", "8d", 0.2094, 0.0093, 0.6222]], "relaxed_in": "r²SCAN0", "starting_structure": "a measured one from the Crystallography Open Database", "before_relaxation": {"space_group": "Pnma", "cell": {"a": 12.807, "b": 5.465, "c": 8.141}, "sites": [["Na", "4c", 0.1139, 0.25, 0.0119], ["Sc", "4c", 0.4001, 0.25, 0.1999], ["Se", "4c", 0.2076, 0.25, 0.4948], ["Se", "4c", 0.4312, 0.25, 0.7818], ["O", "4c", 0.3338, 0.25, 0.4359], ["O", "4c", 0.4751, 0.25, 0.9762], ["O", "8d", 0.0029, 0.5123, 0.1993], ["O", "8d", 0.2102, 0.0089, 0.6233]]}}, "measured": ["Measured at 298 K: a = 12.807 Å, b = 5.465 Å and c = 8.141 Å (Song and Ok, Inorganic Chemistry, 2015; COD 4342919). The relaxed volume is 1.0% smaller. In the measured cell, the relaxed fractional coordinates put every atom within 0.11 Å of its measured place."], "notes_on_the_results": {"notes": ["Relaxed NaSc(SeO₃)₂: space group Pnma, 40 atoms in the primitive cell, 14.10 Å³ per atom, 3.79 g/cm³", "Neighbours: Na has 8 O (4 at 2.46 to 2.55 and 4 at 2.89 to 2.90 Å). Sc has 6 O at 2.06 to 2.12 Å [ScO₆ octahedron, angles 84 to 94°]. Se1 and Se2 have 3 O at 1.67 to 1.69 Å [SeO₃ trigonal pyramid]. O1 has 1 Se at 1.68 Å, 1 Sc at 2.10 Å (Se–O–Sc 129°) and 2 Na at 2.90 Å. O2 has 1 Se at 1.67 Å and 1 Sc at 2.06 Å (Se–O–Sc 132°). O3 has 1 Se at 1.69 Å, 1 Sc at 2.12 Å (Se–O–Sc 132°) and 2 Na at 2.46 and 2.55 Å. O4 has 1 Se at 1.68 Å, 1 Sc at 2.09 Å (Se–O–Sc 135°) and 1 Na at 2.89 Å. The shortest Na–Sc distance is 3.50 Å and Na–Na 3.84 Å.", "Formation energy: −1.875 eV per atom, from bcc Na (space group Im-3m), hcp Sc (space group P6_3/mmc, ferromagnetic in the lowest state that our search found in r²SCAN0, unlike the real metal), trigonal Se (space group P3_121) and O₂ molecules.", "Magnetism: no moments.", "r²SCAN had relaxed the crystal to 14.33 Å³ per atom.", "Band gap (r²SCAN0): 6.48 eV, indirect, from Γ to a point near k = (0, 0, 0.33). At their nearest, the two edges' k-points lie 0.26 Å⁻¹ apart. The least direct gap is 6.56 eV, at Γ. On this structure r²SCAN's gap is 4.37 eV, from Γ to the zone-boundary point k = (0, 0, 0.5), and its least direct gap is 4.41 eV. Here k is in the reciprocal axes of the conventional cell."]}, "run_times": {"this_calculation": ["The learned potential PET-MAD, first guess at the structure, which DFT may not use (40 atoms): 17 s on 4 vCPUs (AMD EPYC).", "r²SCAN single point, 3 runs (40 atoms): from 11 s (105 k-points) to 19 s (24 k-points, spin-polarised) on 16 vCPUs (AMD EPYC), summing to 46 s.", "r²SCAN single point (40 atoms, 6 k-points): 13 s on 4 vCPUs (AMD EPYC).", "r²SCAN relaxation (40 atoms, 24 k-points, 5 steps): 22 s on 16 vCPUs (AMD EPYC).", "r²SCAN0 relaxation (40 atoms, 6 k-points, 6 steps): 71 s on 16 vCPUs (AMD EPYC).", "r²SCAN single point with band energies, 3 runs (40 atoms, 24 k-points): from 12 s (bands at 12 k-points) to 29 s (bands at 59 k-points) on 16 vCPUs (AMD EPYC), summing to 54 s.", "r²SCAN0 single point with band energies (40 atoms, 18 k-points, bands at 2 k-points): 34 s on 32 vCPUs (AMD EPYC).", "Together these used 72 vCPU-minutes."]}}